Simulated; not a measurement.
{"title": "On MgF₂(110), AlCl₃ hands one Cl to one Mg atom, and leaves with one of the surface's halogen atoms", "sort": "barrier of a ligand exchange", "process": "A model of a step in thermal atomic layer etching. Materials and reagents are varied systematically, so this pair needn't be a known or workable etch.", "equation": "F* + AlCl₃ → Cl* + AlFCl₂", "notation": "A star marks what is bound to the surface. Each gas is the one written molecule, though some would condense or form dimers, as those of Al and Ga do strongly.", "surface": "MgF₂(110). The reacting atom is one of the top Mg atoms, chosen for its low coordination. It starts with 5 F as neighbours, of which no F is terminal. Only paths that hand the ligand to that atom were searched.", "series": [{"series": "On fluorides and fluorinated surfaces, AlCl₃ hands one Cl to a metal atom, and leaves with one of the surface's halogen atoms", "what_changes": "the surface", "here": "MgF₂(110)"}, {"series": "On the (110) face of a rutile difluoride, AlCl₃ hands one Cl to a metal atom, and leaves with one of the surface's halogen atoms", "what_changes": "the compound", "here": "MgF₂"}, {"series": "On MgF₂(110), a reagent hands one Cl to one Mg atom, and leaves with one of the surface's halogen atoms", "what_changes": "the reagent", "here": "AlCl₃"}, {"series": "On MgF₂(110), MCl₃ hands one Cl to one Mg atom, and leaves with one of the surface's halogen atoms", "what_changes": "the central atom M", "here": "Al"}, {"series": "On MgF₂(110), a compound of Al hands one Cl to one Mg atom, and leaves with one of the surface's halogen atoms", "what_changes": "the ligands that stay", "here": "AlCl₃"}, {"series": "On MgF₂(110), AlL₃ hands one L to one Mg atom, and leaves with one of the surface's halogen atoms", "what_changes": "the ligand L", "here": "Cl"}], "method": {"slab": "The slab was cut from the crystal, at r²SCAN+rVV10's lattice, as a stoichiometric and nonpolar one whose ending the learned potential PET-MAD chose. Both its sides were relaxed in r²SCAN+rVV10 before its lowest atoms were held. For this record DFT relaxed all but the 40 held atoms of the slab's 144 (Mg₄₈F₉₆), in a periodic cell of 13.02 by 13.78 Å at 62° (1.58 nm²) that is 25 Å high.", "dft": "Plane-wave PAW DFT, with a cutoff of 570 eV (around which the plane waves fade out), the Γ point alone, Gaussian smearing of 0.02 eV and a dipole correction. Each gas is one molecule in a box, at the same cutoff. Structures were converged on r²SCAN+rVV10's own forces, to 0.03 eV/Å unless a doubt says otherwise, by our optimiser, in which a learned potential only chooses the next point. Each energy is then a single point with a search for lower electronic states, magnetic ones included. The values in HSE06-D3(BJ), rev-vdW-DF2, RPBE and ωB97M-V are such single points on r²SCAN+rVV10's structures, and not those methods' own minima or saddles. RPBE has no dispersion term, so can put a state that dispersion binds, as it does a large adsorbed molecule, far too high.", "search": "Paths were searched with the potential PET-MAD (PET-MAD-S 1.6, learned from r²SCAN without spin), with D3(BJ) added. From 48 choices of reacting atoms it relaxed 224 poses with the bonds half made, tried to climb from 29 of them to saddles, and drove the bonds from 20 other starts, and found 26 paths, repeats included. The choices were of these sorts: Al goes to a bridging F that isn't bonded to that Mg atom; Al goes to a bridging F of the same Mg atom. 6 of the lowest paths were then tried in DFT. The record gives one that runs downhill from the gas if there is one, and otherwise the lowest, preferring those without side reactions. A lower path, or another reaction altogether, may exist. Any barrier between the gas and the path's start wasn't searched for in DFT. Where a path's products lie above its saddle, it was ranked mostly by their energy in the potential. The potential also searched for deeper bound states, from about 30 starts in which the ligand had already passed.", "zero_point_terms": "They are harmonic, from the vibrations of 13 atoms at and around the reacting bonds, with all the others held.", "warnings": "The optimiser's points go through the program's interface for dynamics, which can warn of a trajectory's energy whenever the search jumps to an unrelated structure. A real change of electronic state at a given structure shows against its single point, and is then listed as a doubt."}, "known_errors": ["This sort missed our check against the temperatures at which chlorosilanes begin to exchange Cl for F on fluoride powders, which tests only an order. Over 14 cases, the path's highest point over the free reagent in r²SCAN+rVV10 put 16 of 22 like pairs (73%) in the measured order, where the mark was 75% and chance gives 50%. No other reagent or sort of surface was tested. Si(CH₃)₄, which doesn't react, lay above SiCl₄ on 5 of the 5 fluorides that have both values, where the mark was 5 of 6. No single step's measured barrier was found.", "A search with twice the effort and another seed led DFT to a highest saddle or a product over 0.1 eV lower in 8 of 28 repeated cases (by up to 1.19 eV), and to another sort of outcome in 3. On bare oxides alone, it found a lower one in 4 of 7. A finer k-mesh changed 14 cases' energies by 0.003 eV on average (0.4% of their mean size), and by at most 0.01.", "Molecules and crystals passed our check of the changes between like cases, against measured or tabulated enthalpies, which include the vibrations that these energies lack. r²SCAN+rVV10's mean errors, with their shares of the enthalpies' mean size, were 0.17 eV (5%) for 19 sublimations of halides, 0.10 eV (9%) for 13 gaseous dimers and adducts, 0.31 eV (33%) for 9 gas reactions that each exchange two to four F for Cl (half of it from InF₃ alone) and 0.33 eV (35%) for 4 reactions that form gaseous acetylacetonates. In the first two groups its values mostly lie above the enthalpies. On r²SCAN+rVV10's structures the four shares were 4, 8, 50 and 52% in HSE06-D3(BJ); 11, 10, 39 and 46% in rev-vdW-DF2; 43, 42, 41 and 53% in RPBE; 4, 5, 35 and 24% in ωB97M-V.", "Energies are electronic ones, extrapolated to no smearing, with no zero-point, thermal or entropy terms and no spin–orbit coupling. They hold for this slab and coverage, and the slab's size wasn't varied for this case."], "doubts": ["Some of these results are doubtful; see the notes after them."], "reacting_bonds": {"site_and_mechanism": "Al goes to a bridging F that isn't bonded to that Mg atom", "bonds_to_form": ["Cl146–Mg47", "Al145–F129"], "bonds_to_break": ["Al145–Cl146"]}, "outcome": "No saddle was found on this path. The atoms were dragged into the product's bonding, and fell out of it when they were let go. So as far as it was followed, this path needs only the rise to the products apart. The rest of the way to the gas wasn't calculated. Off this path, a larger rise is the leaving molecule's desorption (with any later settling of the surface), after the exchange, from the most strongly bound state that a separate search found.", "values": [{"quantity": "rise with no saddle", "definition": "The energy of the products apart less that of the adsorbed complex. r²SCAN+rVV10 found no saddle on the way. The other methods didn't test for one.", "eV": {"HSE06-D3(BJ)": 2.52, "rev-vdW-DF2": 2.2, "RPBE": 1.18, "ωB97M-V": 2.52}, "zero_point_term_to_add_eV": {"r²SCAN+rVV10": -0.04}}, {"quantity": "adsorption energy", "definition": "The energy of the adsorbed complex less that of the reactants apart. It's negative where the gas binds. That state is a chemically bound adduct, with Al145–F134 formed. Only places near the reacting sites were searched.", "eV": {"r²SCAN+rVV10": -2.46, "HSE06-D3(BJ)": -2.45, "rev-vdW-DF2": -2.02, "RPBE": -0.87, "ωB97M-V": -2.42}, "agreement": "The slab's 4 methods with dispersion agree on the sign, and span 0.44 eV, or 18% of r²SCAN+rVV10's value. RPBE, without dispersion, has the same sign as r²SCAN+rVV10.", "zero_point_term_to_add_eV": {"r²SCAN+rVV10": 0.04}}, {"quantity": "reaction energy", "definition": "The energy of the products apart less that of the reactants apart. It's negative where the step releases energy. The surface after was relaxed from this path's end, and may not be in its lowest form.", "eV": {"r²SCAN+rVV10": 0.12, "HSE06-D3(BJ)": 0.07, "rev-vdW-DF2": 0.17, "RPBE": 0.31, "ωB97M-V": 0.09}, "agreement": "The slab's 4 methods with dispersion agree on the sign, and span 0.10 eV, or 83% of r²SCAN+rVV10's value. RPBE, without dispersion, has the same sign as r²SCAN+rVV10.", "zero_point_term_to_add_eV": {"r²SCAN+rVV10": 0.0}}, {"quantity": "energy of the deepest bound state that a separate search found", "definition": "From the reactants apart. The potential proposed it, and DFT relaxed it. The way into it wasn't calculated. In it the exchange is done, and the molecule that is to leave is still adsorbed. It has the bonds Mg20–Cl146 2.43, Mg22–Cl146 2.34, Mg27–F129 1.96, Mg48–Cl147 2.44, F129–Al145 1.76, F130–Al145 1.90, F131–Al145 1.92, Al145–Cl147 2.26 and Al145–Cl148 2.09 Å.", "eV": {"r²SCAN+rVV10": -2.74, "HSE06-D3(BJ)": -2.7, "rev-vdW-DF2": -2.21, "RPBE": -0.97, "ωB97M-V": -2.69}, "agreement": "The slab's 4 methods with dispersion agree on the sign, and span 0.53 eV, or 19% of r²SCAN+rVV10's value. RPBE, without dispersion, has the same sign as r²SCAN+rVV10."}, {"quantity": "rise from that state", "definition": "The energy of the leaving gas and the surface after the step, less that state's. It is the leaving molecule's desorption (with any later settling of the surface), after the exchange, from the most strongly bound state that a separate search found. It matters only if the molecule reaches that state. The other values count from the path's own states.", "eV": {"r²SCAN+rVV10": 2.86, "HSE06-D3(BJ)": 2.77, "rev-vdW-DF2": 2.38, "RPBE": 1.29, "ωB97M-V": 2.78}, "agreement": "The slab's 4 methods with dispersion span 0.48 eV, or 17% of r²SCAN+rVV10's value."}], "notes": ["Once the gas had left, the ligand moved to another atom, from Mg47 to Mg20 and Mg22.", "DFT also converged a saddle of a proposed path, at -2.04 eV from the reactants apart, which isn't on the path that is given."], "states": {"about": "All of these are r²SCAN+rVV10's, unless a key names another method. An atom's number is its place in the cell, and a bonded neighbour is any atom within about 1.3 times the sum of the covalent radii, which at a saddle can be a mere contact. Energies count from the surface before the step, with any arriving gas far away. A slab's gap and edges are those of the whole thin slab at its k-points, surface states and underside included, so they aren't the material's own. Where a molecule has no bound empty level, its LUMO is a state of its box. The dipole is the whole cell's, and is positive where its positive end is on top.", "in_order": [{"state": "the surface before the step", "is": "a minimum", "bonded_neighbours_Å": {"Mg47": "F111 1.91, F96 1.96, F128 1.96, F121 1.96, F118 1.96", "F129": "Mg22 1.90, Mg20 1.90"}, "bader_charges_e": {"Mg47": 1.8, "F129": -0.89}, "gap_eV": {"r²SCAN+rVV10": 6.8, "HSE06-D3(BJ)": 8.13}, "band_edges_from_the_vacuum_eV": {"r²SCAN+rVV10": {"highest_filled": -9.2, "lowest_empty": -2.39}, "HSE06-D3(BJ)": {"highest_filled": -10.34, "lowest_empty": -2.21}}, "dipole_e_Å": 0.0}, {"state": "the arriving gas", "is": "a molecule of AlCl₃", "lengths_Å": {"Al145–Cl146": 2.07}, "bonded_neighbours_Å": {"Al145": "Cl147 2.07, Cl148 2.07, Cl146 2.07", "Cl146": "Al145 2.07"}, "bader_charges_e": {"Al145": 2.44, "Cl146": -0.81}, "homo_lumo_gap_eV": {"r²SCAN+rVV10": 6.51, "HSE06-D3(BJ)": 7.14}}, {"state": "the adsorbed complex", "is": "a minimum off the path, the lowest that was found with the gas whole, which may lie at another site", "energy_eV": -2.46, "lengths_Å": {"Al145–Cl146": 2.27, "Al145–F134": 1.9, "Al145–F133": 1.91}, "bonded_neighbours_Å": {"F133": "Al145 1.91, Mg36 1.98, Mg34 2.16", "F134": "Al145 1.90, Mg36 1.98, Mg38 2.15", "Al145": "F134 1.90, F133 1.91, Cl147 2.10, Cl148 2.27, Cl146 2.27", "Cl146": "Al145 2.27, Mg48 2.46"}, "bader_charges_e": {"F133": -0.91, "F134": -0.91, "Al145": 2.54, "Cl146": -0.83, "sum over the atoms from the gas": 0.06}, "gap_eV": {"r²SCAN+rVV10": 5.18, "HSE06-D3(BJ)": 6.03}, "dipole_e_Å": -0.56, "other_bonds_since_the_reactants": "Mg47–Cl148, Mg48–Cl146, F133–Al145 and F134–Al145 formed"}, {"state": "the path's start", "is": "a minimum", "energy_eV": -2.09, "lengths_Å": {"Cl146–Mg47": 2.51, "Al145–F129": 1.8, "Al145–Cl146": 2.2}}, {"state": "the path's end", "is": "no minimum, but the point to which the atoms were dragged", "energy_eV": -1.13, "lengths_Å": {"Cl146–Mg47": 2.38, "Al145–F129": 1.75, "Al145–Cl146": 2.94}}, {"state": "the surface after the step", "is": "a minimum", "lengths_Å": {"Cl146–Mg47": 3.78}, "bonded_neighbours_Å": {"Mg47": "F111 1.92, F118 1.96, F121 1.96, F128 1.97, F96 1.97", "Cl146": "Mg22 2.39, Mg20 2.39"}, "bader_charges_e": {"Mg47": 1.8, "Cl146": -0.84}, "gap_eV": {"r²SCAN+rVV10": 5.3, "HSE06-D3(BJ)": 6.13}, "band_edges_from_the_vacuum_eV": {"r²SCAN+rVV10": {"highest_filled": -7.88}, "HSE06-D3(BJ)": {"highest_filled": -8.52, "lowest_empty": -2.39}}, "dipole_e_Å": -0.18, "other_bonds_since_the_reactants": "Mg20–Cl146 and Mg22–Cl146 formed"}, {"state": "the leaving gas", "is": "a molecule of AlCl₂F", "lengths_Å": {"Al145–F129": 1.63}, "bonded_neighbours_Å": {"F129": "Al145 1.63", "Al145": "F129 1.63, Cl148 2.06, Cl147 2.06"}, "bader_charges_e": {"F129": -0.87, "Al145": 2.5}, "homo_lumo_gap_eV": {"r²SCAN+rVV10": 6.72, "HSE06-D3(BJ)": 7.36}}]}, "structures": {"about": "Positions in Å of the reacting groups and the atoms that hold them, with the vacuum along +z. The minima and saddles are r²SCAN+rVV10's. The slab is periodic in its plane, so two bonded atoms may be printed a cell apart.", "the path's start": "Mg20 -0.01 1.45 13.82; Mg22 -0.01 4.62 13.80; Mg47 3.26 3.05 13.85; F96 1.97 4.58 13.73; F111 3.26 3.03 11.86; F118 4.48 1.49 13.87; F121 4.49 4.59 13.82; F128 1.98 1.50 13.83; F129 0.16 3.03 15.20; Al145 0.90 3.05 16.85; Cl146 3.02 3.32 16.33; Cl147 0.65 1.18 17.73; Cl148 0.09 4.69 17.85", "the surface after the step": "Mg20 0.00 1.45 13.93; Mg22 0.00 4.62 13.93; Mg47 3.23 3.04 13.73; F96 2.01 4.57 13.85; F111 3.26 3.04 11.81; F118 4.47 1.52 13.91; F121 4.47 4.55 13.91; F128 2.01 1.50 13.85; Cl146 0.02 3.04 15.72", "the deeper bound state": "Mg20 -0.01 1.46 13.94; Mg22 0.01 4.61 13.92; Mg27 3.21 9.11 13.86; Mg47 3.22 3.03 13.72; Mg48 3.27 6.06 13.82; F96 1.96 4.54 13.68; F111 3.27 3.01 11.80; F118 4.46 1.51 13.94; F121 4.48 4.50 13.86; F128 2.00 1.50 13.84; F129 2.53 8.87 15.68; F130 0.20 6.45 15.05; F131 0.16 8.90 14.98; Al145 1.25 7.70 16.02; Cl146 0.04 3.11 15.72; Cl147 2.81 6.08 16.22; Cl148 0.32 7.93 17.88"}, "notes_on_the_results": {"doubts": ["The path was followed only to where the leaving halogen is still bonded to the surface, so a saddle may follow, and the rise may be larger."]}, "run_times": ["search for a molecule's low forms with the learned potential OrbMol-v2, 2 runs (4 atoms): 10 to 14 s each on 8 vCPUs (AMD EPYC).", "search for the step's paths with the learned potential PET-MAD and D3(BJ) (148 atoms): 10,074 s on 16 vCPUs (AMD EPYC).", "r²SCAN+rVV10 relaxation, with the learned potential PET-MAD choosing the steps, 12 runs (144 to 148 atoms): 34 to 230 s each on 16 vCPUs (AMD EPYC, AMD EPYC 9755, Intel Xeon, Intel Xeon 6975P-C).", "r²SCAN+rVV10 single point, with a search for lower electronic states, 14 runs (144 to 148 atoms): 54 to 307 s each on 16 vCPUs (AMD EPYC, AMD EPYC 9755, Intel Xeon, Intel Xeon 6975P-C).", "r²SCAN+rVV10 relaxation of a molecule in the DFT code, with the learned potential PET-MAD choosing the steps, 3 runs (4 atoms): 24 to 47 s each on 8 vCPUs (Intel Xeon).", "r²SCAN+rVV10 single point of a molecule in the DFT code, with a search for lower electronic states, 5 runs (4 atoms): 20 to 39 s each on 8 vCPUs (AMD EPYC, Intel Xeon).", "r²SCAN+rVV10 search for saddles and their ends in the DFT code, with the learned potential PET-MAD choosing the steps (148 atoms): 2,510 s on 16 vCPUs (Intel Xeon).", "rev-vdW-DF2 single point of a molecule in the DFT code, with a search for lower electronic states, 4 runs (4 atoms): 22 to 28 s each on 8 vCPUs (AMD EPYC, Intel Xeon).", "RPBE single point of a molecule in the DFT code, with a search for lower electronic states, 4 runs (4 atoms): 10 to 17 s each on 8 vCPUs (AMD EPYC, Intel Xeon).", "HSE06-D3(BJ) single point of a molecule in the DFT code, with a search for lower electronic states, 4 runs (4 atoms): 23 to 34 s each on 8 vCPUs (AMD EPYC, Intel Xeon).", "ωB97M-V single point of a molecule in the DFT code, with a search for lower electronic states, 4 runs (4 atoms): 54 to 80 s each on 8 vCPUs (AMD EPYC, Intel Xeon).", "rev-vdW-DF2 single point, with a search for lower electronic states, 4 runs (144 to 148 atoms): 40 to 191 s each on 16 vCPUs (AMD EPYC, Intel Xeon).", "RPBE single point, with a search for lower electronic states, 4 runs (144 to 148 atoms): 31 to 46 s each on 16 vCPUs (AMD EPYC, Intel Xeon).", "HSE06-D3(BJ) single point, with a search for lower electronic states, 2 runs (144 atoms): 271 to 401 s each on 16 vCPUs (AMD EPYC, Intel Xeon).", "ωB97M-V single point, with a search for lower electronic states, 2 runs (144 atoms): 1,090 to 1,179 s each on 16 vCPUs (AMD EPYC, Intel Xeon).", "rev-vdW-DF2 single points on 2 structures in the DFT code, with a search for lower electronic states (148 atoms): 248 s on 16 vCPUs (Intel Xeon).", "RPBE single points on 2 structures in the DFT code, with a search for lower electronic states (148 atoms): 113 s on 16 vCPUs (Intel Xeon 6975P-C).", "HSE06-D3(BJ) single points on 2 structures in the DFT code, with a search for lower electronic states (148 atoms): 40 s on one H100.", "ωB97M-V single points on 2 structures in the DFT code, with a search for lower electronic states (148 atoms): 67 s on one H100.", "r²SCAN+rVV10 force constants by finite differences in the DFT code, 3 runs (144 to 148 atoms): 846 to 1,310 s each on 16 vCPUs (Intel Xeon).", "r²SCAN+rVV10 force constants by finite differences in the DFT code, 2 runs (4 atoms): 134 to 138 s each on 8 vCPUs (Intel Xeon).", "search for bound states with the learned potential PET-MAD and D3(BJ) (148 atoms): 292 s on 16 vCPUs (AMD EPYC).", "HSE06-D3(BJ) single point, with a search for lower electronic states, 2 runs (144 to 148 atoms): 17 to 18 s each on one H100.", "ωB97M-V single point, with a search for lower electronic states (148 atoms): 36 s on one H100.", "ωB97M-V single point, with a search for lower electronic states (144 atoms): 32 s on one H200.", "search for low forms with the learned potential PET-MAD and D3(BJ) (144 atoms): 1,220 s on 16 vCPUs (AMD EPYC).", "r²SCAN+rVV10 relaxation of a molecule in the DFT code, with the learned potential OrbMol-v2 choosing the steps, 2 runs (4 atoms): 14 to 15 s each on 16 vCPUs (AMD EPYC)."]}